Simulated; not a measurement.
{"formula": "Tl2CeP2S7", "space_group": "P2_1/c", "property": "a calculation that gave no result", "of": "relaxed structure and ground state", "method": {"name": "r²SCAN-L", "program": "VASP 6.6.1", "in_general": "The crystal is relaxed with density functional theory in VASP, a plane-wave PAW code, using r²SCAN-L, a meta-GGA functional that takes the density's Laplacian in place of the orbitals' kinetic energy, with spin. DFT starts from a learned potential's guess (PET-MAD or PET-OMat) where that lies near the starting structure, and from the starting structure too where the guess goes far. A few collinear magnetic orders are tried wherever a moment survives, and the relaxation keeps the starting symmetry unless such an order lowers it. All this is at 0 K, for perfectly ordered crystals, without zero-point energy, spin–orbit coupling, a Hubbard U or long-range dispersion forces. VASP gives the energies, forces and stresses, and our own optimiser moves the atoms and the cell, with the stress corrected for the finite cutoff. With moments it converges badly in VASP at these settings. In our tests on 16 small magnets a tenth of its runs failed, and only four crystals had a result after four or more hours on 16 CPUs. Four elements that it doesn't take here converged in it to energies that seem too low by over 0.1 eV per atom, and a compound could do the same."}, "notes": ["Its times may leave out other runs that it had begun."], "structure": {"relaxed_in": null, "starting_structure": "a measured one from the Crystallography Open Database", "before_relaxation": {"space_group": "P2_1/c", "cell": {"a": 9.27, "b": 6.675, "c": 20.486, "beta": 108.41}, "sites": [["Tl", "4e", 0.1752, 0.008, 0.313], ["Tl", "4e", 0.2458, 0.5123, 0.4899], ["Ce", "4e", 0.3383, 0.0226, 0.6518], ["P", "4e", 0.0329, 0.0063, 0.4533], ["P", "4e", 0.4324, 0.5118, 0.3349], ["S", "4e", 0.0519, 0.2447, 0.6005], ["S", "4e", 0.0733, 0.7485, 0.0998], ["S", "4e", 0.2194, 0.0004, 0.7659], ["S", "4e", 0.2609, 0.0204, 0.4885], ["S", "4e", 0.4106, 0.0529, 0.2159], ["S", "4e", 0.4497, 0.7477, 0.3991], ["S", "4e", 0.4736, 0.238, 0.8943]]}}, "notes_on_the_results": {"notes": ["The electrons did not reach self-consistency."]}, "run_times": {"this_calculation": ["The learned potential PET-MAD, first guess at the structure, which DFT may not use (48 atoms): 18 s on 4 vCPUs (AMD EPYC).", "VASP, r²SCAN-L single point, with its SCF unconverged (48 atoms, 6 k-points, spin-polarised, light settings): 3.2 h on 16 vCPUs (AMD EPYC).", "VASP, check of an input that wasn't run, unfinished: 2 s on 16 vCPUs (AMD EPYC).", "VASP, check of an input that wasn't run, unfinished: 2 s on 32 vCPUs (AMD EPYC).", "VASP, r²SCAN-L single point (48 atoms, 6 k-points, spin-polarised, light settings): 78 min on 16 vCPUs (AMD EPYC).", "The learned potential PET-OMat, finite-difference Hessian to precondition DFT's relaxation (48 atoms): 28 s on 4 vCPUs (AMD EPYC).", "VASP, r²SCAN-L relaxation, with its SCF unconverged, 2 runs (48 atoms, 8 k-points, spin-polarised): 3.6 h each on 32 vCPUs (AMD EPYC).", "Together these used 302 vCPU-hours."]}}